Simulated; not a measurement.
{"formula": "BaFeNiAs2", "space_group": "I-4m2", "property": "magnetic ground state among collinear orders", "method": {"name": "r²SCAN", "program": "dft", "known_error": "On metals of V to Ni other than oxides and halides in our tests, it told rightly whether a magnet has a net moment or is an antiferromagnet in 82 of 96, made strong magnets' net moments 14% too large on average, and gave moments to 13 of 22 that have no magnetic order. Its competing phases and elements may have used one too. Put on one zero, their energies agreed within 0.13 meV per atom in nine of ten, but about one magnetic run in fifty ended in another state."}, "notes": ["The moments are spins alone, and a site's is that within a sphere whose radius is about 0.4 of its atom's shortest bond.", "r²SCAN can give a metal moments that are too large, or that the real one lacks, and can choose the wrong order."], "caution": "Some of these results are doubtful; see the notes after them.", "values": {"magnetic_order": "antiferromagnetic", "kind_of_order_is_decided_in_this_method": true, "net_moment_μB_per_formula_unit": 0.0, "site_moments_μB": {"Fe": [2.73, -2.73]}, "list_of_orders": [{"order": "the ground state's order (spins opposed in all of the Fe–Fe pairs at 4.02 Å and half at 7.00 Å)", "energy_meV_per_magnetic_atom": -183}, {"order": "spins opposed in half of the Fe–Fe pairs at 4.02 Å and half at 7.00 Å", "energy_meV_per_magnetic_atom": -78}, {"order": "parallel spins", "energy_meV_per_magnetic_atom": 0}, {"order": "spins opposed in none of the Fe–Fe pairs at 4.02 Å and all at 7.00 Å", "energy_meV_per_magnetic_atom": 40}]}, "structure": {"cell": {"a": 4.053, "c": 12.54}, "sites": [["Ba", "2a", 0, 0, 0], ["Fe", "2c", 0, 0.5, 0.25], ["Ni", "2d", 0, 0.5, 0.75], ["As", "4e", 0, 0, 0.3486]], "relaxed_in": "r²SCAN", "starting_structure": "a calculated one from the Open Quantum Materials Database"}, "ground_state": {"method": "r²SCAN", "program": "dft", "energy_above_hull_meV_per_atom": 0}, "notes_on_the_results": {"notes": ["By their coarse meshes of k-points, the list's energies can be several meV off.", "Spins are opposed in all of the Fe–Fe pairs at 4.05 Å and in none at 5.73 Å. The spins form alternating (110) layers, 2.9 Å apart.", "This is the lowest state found from five collinear starts. The list's distances and energies, per Fe, are from rougher runs with fewer k-points, on the structure relaxed from parallel spins. With the two compared states relaxed and with the full k-points, this state lies 196 meV per Fe below parallel spins. The list leaves out the state without moments, which lies at +706."]}}